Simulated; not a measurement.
{"formula": "C9H8N2S5", "space_group": "P-1", "property": "band gap", "method": {"name": "HSE06, without phonons or spin–orbit coupling, but for the values that name the coupling", "program": "dft", "known_error": ""}, "notes": ["Coordinates of k are in the reciprocal axes of the conventional cell."], "structure": {"cell": {"a": 7.959, "b": 8.876, "c": 9.328, "alpha": 91.25, "beta": 112, "gamma": 92.17}, "sites": [["C", "2i", 0.0257, 0.4128, 0.2665], ["C", "2i", 0.0457, 0.244, 0.2457], ["C", "2i", 0.1235, 0.558, 0.6853], ["C", "2i", 0.244, 0.1727, 0.8303], ["C", "2i", 0.3344, 0.383, 0.0239], ["C", "2i", 0.3402, 0.1749, 0.5063], ["C", "2i", 0.3708, 0.862, 0.2913], ["C", "2i", 0.3999, 0.2579, 0.9605], ["C", "2i", 0.4375, 0.1158, 0.6488], ["H", "2i", 0.0012, 0.4664, 0.1564], ["H", "2i", 0.0832, 0.8107, 0.8299], ["H", "2i", 0.1429, 0.225, 0.191], ["H", "2i", 0.1498, 0.4663, 0.3517], ["H", "2i", 0.1447, 0.1229, 0.8727], ["H", "2i", 0.1738, 0.2468, 0.7371], ["H", "2i", 0.4656, 0.1813, 0.0533], ["H", "2i", 0.5023, 0.3026, 0.9185], ["N", "2i", 0.2436, 0.5358, 0.648], ["N", "2i", 0.2776, 0.4813, 0.0725], ["S", "2i", 0.1081, 0.1419, 0.4229], ["S", "2i", 0.2161, 0.92, 0.128], ["S", "2i", 0.2904, 0.7604, 0.4104], ["S", "2i", 0.325, 0.0161, 0.7499], ["S", "2i", 0.4597, 0.2774, 0.4182]], "relaxed_in": "r²SCAN+rVV10", "starting_structure": "a measured one from the Crystallography Open Database"}, "values": {"band_gap_eV": 2.82, "gap_type": "indirect", "valence_top_at": "zone-boundary point k = (0.5, 0, 0)", "conduction_bottom_at": "zone-boundary point k = (0, 0.5, −0.5)", "least_direct_gap_eV": 2.87, "least_direct_gap_at": "zone-boundary point k = (0, 0.5, −0.5)", "band_gap_with_spin_orbit_eV": 2.82}, "ground_state": {"method": "r²SCAN+rVV10", "program": "dft", "energy_above_hull_meV_per_atom": 276, "band_gap_eV": 2.23, "magnetic_order": "none"}, "notes_on_the_results": {"notes": ["Spin–orbit coupling doesn't change the gap in r²SCAN on this structure, and so is taken not to change HSE06's."]}, "run_times": {"this_property": ["HSE06 single point with band energies (48 atoms, 18 k-points, bands at 6 k-points): 41 s on 32 vCPUs (Intel Xeon).", "r²SCAN single point, 2 runs (48 atoms): 10 s (3×3×3 k-mesh) and 29 s (72 k-points) on 16 vCPUs (Intel Xeon).", "r²SCAN single point with band energies, 3 runs (48 atoms, 3×3×3 k-mesh): from 20 s (bands at 15 k-points) to 63 s (bands at 107 k-points) on 16 vCPUs (Intel Xeon), summing to 1.8 min.", "r²SCAN+SOC single point with band energies (48 atoms, 3×3×3 k-mesh, with a search for the band edges over many further k-points): 29 s on 16 vCPUs (Intel Xeon).", "Together these used 68 vCPU-minutes.", "Of these, the runs added for a study of the band edges with spin–orbit coupling (methods run: r²SCAN, r²SCAN+SOC) used 46 vCPU-minutes.", "A calculation may also rest on runs that weren't added for it."]}}